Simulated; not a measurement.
{"material": "amorphous SiO₂/largely crystalline HfO₂ with an oxide layer of 75% Dy and 25% Rb", "family": "dipole layers between amorphous silica and largely crystalline hafnia", "design": {"dopant": "Rb", "codopant": "Dy", "share": 75}, "added_cations_1e14_per_cm2": {"Dy": 5.44, "Rb": 1.81}, "method": "Learned potentials made this structure. NEP89 quenched the two films, and PET-MAD relaxed them, and then, with every mass set to 25 u, melted the middle of the stack at 5000 K, held it at 3200 K for 4.5 ps, cooled it to 1400 K in 9 ps and then to 100 K, and relaxed it. r²SCAN in our DFT code at 500 eV (PAW, Γ point, dipole correction) then relaxed it for up to 12 steps, towards 0.12 eV/Å. Atoms tagged 0 stayed where the potentials put them, and those tagged 2 moved as one body. The undoped stacks' and crystalline oxides' values were calculated beforehand in our DFT code, with the same PAW files. A threshold shift is the vacuum step of a blank, which is the same stack with a layer of HfO₂, less this stack's. The learned potential is poor for open 4f shells, so it melted Y in place of Dy, and only the DFT relaxation tells the two apart. There Dy is trivalent, with its 4f electrons held in the core, so their levels are left out of the gap.", "check_against_measurements": "This method missed its check: for six elements, differences between mean shifts were 0.32 V off, where 0.25 was allowed and predicting no change gives 0.44. That supports a large change's direction, and not its size. The other quantities are unchecked. Measured with Dy alone, in other stacks: about −0.25 V from a 1 nm cap, of which an unknown share reached the interface (Van Elshocht et al., Journal of Vacuum Science and Technology B 27, 209, 2009). No measured shift was compared for Rb.", "limits": "There is no silicon channel, gate metal or fixed charge, and the layer was put at the interface by hand. The potentials have no explicit long-range electrostatics. PET-MAD's energies favour large dipoles more than r²SCAN's do, so it probably exaggerates differences between layers. The slab's free faces can set its gap. The melt's height is fixed by an assumed volume for each oxide, which the added thickness mostly repeats.", "note": "This is one small glass. Its step scatters from glass to glass by 0.6 to 1.2 V, depending on the layer, so only the mean of many is a prediction. A state's shares are as our DFT code divides it among the atoms, and another division would give other shares.", "caution": "Some of these results are doubtful; see the notes after them.", "zero_of_the_shifts": "The blank only adds HfO₂ to HfO₂, which should shift nothing, yet its vacuum step lies 0.26 ± 0.05 V from that of the stack with no layer, for an unknown cause. So the zero of these shifts is unsure by about that much, and those from the blank were mostly more negative than the measured ones.", "threshold_shift_of_all_cells_V": {"mean": -0.789, "standard_error": 0.092, "cells": 127, "mean_from_the_stack_with_no_layer": -0.521}, "r2SCAN": {"vacuum_step_hafnia_less_silica_eV": 1.405, "slab_gap_eV": 2.695, "highest_filled_state_shares": {"O": 0.96, "Si": 0.0, "Hf": 0.04, "Dy": 0.0, "Rb": 0.0}, "lowest_empty_state_shares": {"O": 0.63, "Si": 0.35, "Hf": 0.0, "Dy": 0.0, "Rb": 0.02}, "threshold_shift_V": -2.964, "largest_force_left_eV_per_angstrom": 0.103, "dopants": {"Dy": {"effective_coordination_number": 5.29, "oxygen_bond_angstrom": 2.295, "share_of_its_oxygens_on_Si": 0.31, "share_of_its_oxygens_on_Hf": 0.73}, "Rb": {"effective_coordination_number": 7.9, "oxygen_bond_angstrom": 2.961, "share_of_its_oxygens_on_Si": 0.95, "share_of_its_oxygens_on_Hf": 0.11}}, "Si_O_Si_bridges": 45, "oxygens_on_one_Si": 7, "O_O_bonds": 0}, "structure_from_the_learned_potentials": {"cell_angstrom": [10.5, 10.5, 29.0], "elements": "O O Si O O O O Si Si O O Si O O O Si O O Si Si Si O O Si O O O Si O O Si Si O O O O O Si Si O O O Si Si O O Si O O Si O O O O O O O O O Si O Si Si O O O O Si Si O O Si O Hf O Hf O Hf Hf O O Hf Hf O O O O Hf O O O O O O O Hf O Hf O Hf O Hf O O Hf O O Hf O O O Hf O Hf O O O O O Hf O O O Hf O O O O Hf Hf O Hf Hf Hf O O O Hf O O O O O Hf O Dy Dy Dy O Dy O O O O O O Dy Rb Rb O O Dy", "tags": "011101000101001110010010000011001100010010101110111010100001101011110111112211121121222211222112111112122111222222221111121112121221121222211222111111111111111111", "positions_angstrom": [[2.293, 9.936, 7.052], [7.732, 0.521, 10.013], [4.534, 5.756, 13.764], [2.473, 5.914, 10.312], [10.026, 10.475, 7.258], [0.6, 5.929, 12.237], [7.614, 9.796, 5.949], [3.198, 8.731, 6.458], [0.568, 2.601, 8.526], [8.775, 0.658, 16.851], [9.346, 1.275, 5.161], [3.994, 0.313, 11.832], [1.461, 1.271, 8.533], [9.196, 4.045, 5.292], [6.157, 3.063, 11.624], [6.475, 5.624, 9.631], [7.85, 5.003, 12.302], [6.15, 9.936, 8.104], [1.002, 10.329, 7.952], [7.621, 3.737, 11.318], [3.392, 6.002, 7.334], [3.493, 7.612, 7.611], [5.746, 6.513, 12.965], [0.441, 7.893, 5.658], [5.853, 1.203, 6.143], [0.282, 7.858, 7.299], [1.754, 5.787, 7.401], [6.083, 5.442, 6.6], [5.193, 5.136, 10.493], [5.077, 0.275, 10.489], [0.398, 6.431, 8.11], [9.341, 2.633, 6.081], [7.557, 4.384, 9.789], [3.485, 3.33, 10.51], [2.081, 8.043, 5.386], [0.166, 2.857, 6.984], [4.703, 9.292, 5.976], [2.808, 4.474, 9.581], [6.062, 10.117, 6.488], [10.09, 9.16, 5.077], [4.168, 4.408, 12.845], [6.029, 2.026, 8.604], [8.14, 7.883, 14.637], [9.2, 10.286, 5.852], [0.908, 9.416, 9.278], [1.358, 3.844, 9.162], [1.106, 9.808, 10.844], [9.614, 5.577, 7.514], [10.188, 0.21, 11.122], [4.721, 3.826, 11.437], [9.734, 2.212, 9.338], [6.267, 6.156, 8.043], [3.341, 6.851, 13.865], [4.55, 5.86, 6.133], [2.44, 0.117, 11.226], [10.116, 6.56, 5.146], [7.469, 5.895, 5.827], [5.995, 3.833, 6.604], [8.076, 2.392, 7.061], [6.18, 0.578, 9.356], [4.207, 1.697, 12.614], [9.087, 5.544, 5.937], [9.115, 1.318, 10.508], [3.85, 4.76, 8.304], [1.205, 8.285, 11.49], [7.085, 9.039, 15.077], [4.344, 9.564, 12.8], [1.152, 6.664, 10.972], [6.465, 2.39, 7.086], [8.626, 2.471, 11.56], [0.154, 6.68, 9.657], [7.185, 6.508, 12.25], [6.923, 3.762, 17.397], [8.293, 2.504, 16.294], [4.693, 0.516, 21.914], [8.185, 1.778, 23.493], [6.503, 9.874, 20.367], [1.123, 5.6, 19.776], [3.095, 1.067, 17.255], [6.431, 2.929, 23.922], [6.144, 7.23, 19.802], [8.144, 7.602, 19.594], [9.931, 4.364, 22.39], [9.979, 4.533, 20.263], [4.692, 5.766, 21.908], [9.938, 0.488, 23.867], [1.181, 0.522, 21.909], [4.687, 7.026, 23.49], [4.455, 10.031, 17.896], [2.681, 7.151, 19.303], [9.94, 8.179, 23.92], [8.188, 8.494, 22.107], [4.69, 8.493, 22.101], [6.318, 1.296, 18.654], [8.664, 2.19, 19.545], [4.686, 1.778, 23.493], [7.891, 9.092, 18.311], [4.692, 0.141, 19.752], [9.677, 3.084, 15.077], [4.442, 6.218, 19.886], [7.803, 6.479, 15.306], [1.182, 1.779, 23.492], [2.964, 9.636, 20.274], [1.182, 3.246, 22.1], [1.184, 7.029, 23.487], [3.766, 1.84, 19.144], [1.691, 2.153, 16.252], [0.627, 3.826, 16.321], [6.441, 0.488, 23.864], [4.684, 3.24, 22.098], [2.934, 5.736, 23.852], [9.938, 9.616, 22.393], [8.18, 5.772, 21.91], [2.933, 4.359, 22.388], [8.182, 3.245, 22.102], [1.176, 5.769, 21.907], [4.609, 5.273, 18.131], [1.46, 4.927, 17.933], [8.068, 6.069, 18.409], [1.221, 8.906, 19.356], [4.569, 7.687, 16.168], [2.935, 8.176, 23.918], [6.671, 1.752, 15.278], [8.185, 0.362, 19.66], [5.023, 4.978, 15.098], [6.435, 5.736, 23.866], [1.466, 0.019, 18.021], [6.435, 8.178, 23.923], [3.873, 8.914, 14.708], [6.44, 9.612, 22.396], [8.193, 0.521, 21.911], [5.265, 3.182, 18.537], [8.334, 4.103, 19.174], [6.433, 4.363, 22.392], [9.525, 3.681, 17.543], [9.932, 2.93, 23.92], [2.935, 0.487, 23.86], [8.186, 7.026, 23.494], [2.934, 2.928, 23.918], [10.381, 7.256, 19.77], [9.861, 9.743, 20.151], [1.187, 8.496, 22.096], [9.931, 5.738, 23.862], [2.938, 9.612, 22.393], [1.938, 8.908, 14.995], [6.474, 10.287, 16.78], [2.608, 6.622, 16.992], [0.955, 7.073, 14.032], [0.994, 8.102, 17.481], [4.746, 2.543, 14.7], [4.094, 0.321, 15.474], [1.324, 5.522, 15.428], [4.32, 2.694, 16.805], [8.065, 7.67, 12.936], [9.699, 8.354, 14.843], [2.968, 4.739, 20.339], [0.174, 9.782, 16.35], [7.186, 0.189, 12.958], [8.469, 8.469, 8.979], [6.36, 4.155, 20.077], [7.053, 6.835, 10.601], [6.305, 6.009, 16.744]]}, "structure_after_r2SCAN": {"cell_angstrom": [10.5, 10.5, 29.0], "elements": "O O Si O O O O Si Si O O Si O O O Si O O Si Si Si O O Si O O O Si O O Si Si O O O O O Si Si O O O Si Si O O Si O O Si O O O O O O O O O Si O Si Si O O O O Si Si O O Si O Hf O Hf O Hf Hf O O Hf Hf O O O O Hf O O O O O O O Hf O Hf O Hf O Hf O O Hf O O Hf O O O Hf O Hf O O O O O Hf O O O Hf O O O O Hf Hf O Hf Hf Hf O O O Hf O O O O O Hf O Dy Dy Dy O Dy O O O O O O Dy Rb Rb O O Dy", "tags": "011101000101001110010010000011001100010010101110111010100001101011110111112211121121222211222112111112122111222222221111121112121221121222211222111111111111111111", "positions_angstrom": [[2.293, 9.936, 7.052], [7.737, 0.512, 9.992], [4.463, 5.729, 13.727], [2.481, 5.916, 10.306], [10.026, 10.475, 7.258], [0.556, 5.913, 12.195], [7.614, 9.796, 5.949], [3.198, 8.731, 6.458], [0.568, 2.601, 8.526], [8.788, 0.651, 16.564], [9.346, 1.275, 5.161], [3.976, 0.361, 11.71], [1.461, 1.271, 8.533], [9.196, 4.045, 5.292], [6.199, 2.915, 11.589], [6.384, 5.516, 9.645], [7.784, 4.949, 12.291], [6.15, 9.936, 8.104], [1.002, 10.329, 7.952], [7.6, 3.693, 11.293], [3.392, 6.002, 7.334], [3.493, 7.612, 7.611], [5.681, 6.474, 12.937], [0.441, 7.893, 5.658], [5.853, 1.203, 6.143], [0.282, 7.858, 7.299], [1.754, 5.787, 7.401], [6.083, 5.442, 6.6], [5.154, 4.902, 10.485], [5.05, 0.272, 10.406], [0.398, 6.431, 8.11], [9.341, 2.633, 6.081], [7.55, 4.336, 9.762], [3.387, 3.244, 10.468], [2.081, 8.043, 5.386], [0.166, 2.857, 6.984], [4.703, 9.292, 5.976], [2.821, 4.468, 9.598], [6.062, 10.117, 6.488], [10.09, 9.16, 5.077], [4.175, 4.312, 12.856], [6.029, 2.026, 8.604], [8.083, 7.83, 14.542], [9.2, 10.286, 5.852], [0.908, 9.407, 9.261], [1.35, 3.867, 9.124], [1.098, 9.795, 10.83], [9.614, 5.577, 7.514], [10.178, 0.185, 11.105], [4.631, 3.469, 11.52], [9.732, 2.177, 9.308], [6.267, 6.156, 8.043], [3.272, 6.84, 13.733], [4.55, 5.86, 6.133], [2.42, 0.141, 11.17], [10.116, 6.56, 5.146], [7.469, 5.895, 5.827], [5.995, 3.833, 6.604], [8.076, 2.392, 7.061], [6.199, 0.582, 9.337], [4.186, 1.854, 12.34], [9.087, 5.544, 5.937], [9.122, 1.31, 10.5], [3.85, 4.76, 8.304], [1.22, 8.278, 11.461], [7.055, 9.015, 14.942], [4.364, 9.698, 12.731], [1.156, 6.653, 10.965], [6.465, 2.39, 7.086], [8.667, 2.469, 11.539], [0.157, 6.682, 9.648], [7.11, 6.448, 12.223], [6.906, 3.75, 17.294], [8.305, 2.517, 16.127], [4.748, 0.41, 21.702], [8.24, 1.672, 23.281], [6.564, 9.683, 20.139], [1.172, 5.483, 19.584], [3.074, 1.029, 17.152], [6.486, 2.823, 23.71], [6.158, 7.116, 19.276], [8.247, 7.605, 19.373], [9.986, 4.258, 22.179], [10.045, 4.417, 20.063], [4.748, 5.66, 21.697], [9.993, 0.382, 23.656], [1.237, 0.416, 21.698], [4.742, 6.92, 23.279], [4.484, 10.02, 17.682], [2.697, 7.052, 19.116], [9.996, 8.073, 23.708], [8.244, 8.388, 21.895], [4.745, 8.387, 21.89], [6.339, 1.236, 18.563], [8.72, 2.112, 19.256], [4.741, 1.672, 23.282], [7.998, 9.078, 18.055], [4.747, 0.032, 19.57], [9.66, 3.072, 14.875], [4.461, 6.171, 19.714], [7.696, 6.438, 15.201], [1.238, 1.673, 23.28], [3.03, 9.509, 20.055], [1.237, 3.14, 21.889], [1.24, 6.923, 23.275], [3.78, 1.74, 19.035], [1.716, 2.115, 16.067], [0.634, 3.771, 16.14], [6.497, 0.382, 23.653], [4.74, 3.134, 21.887], [2.99, 5.63, 23.641], [9.993, 9.51, 22.182], [8.236, 5.666, 21.698], [2.989, 4.253, 22.176], [8.238, 3.139, 21.891], [1.232, 5.663, 21.695], [4.56, 5.196, 17.972], [1.502, 4.79, 17.754], [8.222, 6.023, 18.242], [1.28, 8.785, 19.146], [4.484, 7.734, 16.019], [2.99, 8.07, 23.707], [6.618, 1.763, 15.168], [8.226, 0.303, 19.504], [4.887, 5.024, 15.119], [6.491, 5.63, 23.654], [1.466, -0.057, 17.861], [6.49, 8.072, 23.712], [3.793, 8.962, 14.61], [6.496, 9.506, 22.184], [8.248, 0.415, 21.7], [5.252, 3.122, 18.461], [8.376, 4.051, 19.027], [6.489, 4.257, 22.181], [9.53, 3.662, 17.351], [9.988, 2.824, 23.708], [2.99, 0.381, 23.649], [8.242, 6.92, 23.283], [2.989, 2.822, 23.706], [10.429, 7.161, 19.546], [9.871, 9.611, 19.941], [1.243, 8.39, 21.885], [9.987, 5.632, 23.651], [2.994, 9.506, 22.182], [1.845, 9.014, 14.739], [6.511, 10.307, 16.614], [2.722, 6.439, 16.829], [0.925, 7.058, 13.988], [1.096, 8.01, 17.247], [4.704, 2.599, 14.695], [4.031, 0.372, 15.302], [1.358, 5.455, 15.276], [4.305, 2.662, 16.743], [8.019, 7.625, 12.841], [9.645, 8.266, 14.761], [3.037, 4.629, 20.121], [0.161, 9.727, 16.204], [7.204, 0.213, 12.927], [8.429, 8.396, 9.09], [6.404, 4.116, 19.922], [6.93, 6.76, 10.583], [6.354, 6.02, 16.833]]}, "notes_on_the_results": {"known_limit": "Where our DFT code holds a lanthanide's 4f shell in the core, it uses pslibrary's PAW files with an added f projector. That projector was set by agreement with VASP, so a repeat in VASP isn't wholly independent. "}, "run_times": ["melt and quench of 2 cells with the learned potential PET-MAD, 64 runs (162 atoms): 2,013 to 7,165 s each on 4 vCPUs (AMD EPYC, Intel Xeon).", "r²SCAN relaxation in our DFT code, 127 runs (162 atoms): 134 to 1,082 s each on 16 vCPUs (AMD EPYC, Intel Xeon).", "HSE06 single point in our DFT code, 4 runs (162 atoms): 441 to 840 s each on 16 vCPUs (AMD EPYC, Intel Xeon)."]}